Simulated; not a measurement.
{"step": "PF* → F* + P*", "face": "NiAl(100)", "about": "Part of a network of reactions for the thermal atomic layer deposition of NiAl on itself. The slab was cut from the crystal at rev-vdW-DF2's lattice (a = 2.881 Å), and is 8.6 Å thick, with its lowest 57% of atoms held and Al outermost. In rev-vdW-DF2 its surface energy is 26% above that of the lowest face that was tried, (110), at chemical potentials midway between those of the film's equilibria with its two neighbouring solids. In rev-vdW-DF2's tests of this slab with Cl, CO and an adatom, a finer k-mesh than the energies' moved an energy of adsorption by up to 0.02 eV (1.4%), a wider cell (where the site was the same) by 0.007 eV (0.4%), and more held layers by 0.03 eV (1.9%), where the percentages are of those energies' mean size.", "method": "Plane-wave PAW DFT in our DFT code. rev-vdW-DF2 made the structures and vibrations, from starts that learned potentials proposed, and r²SCAN+rVV10, optB88-vdW and RPBE are single points on those structures. optB88-vdW is close kin to rev-vdW-DF2, so their agreement shows little, and RPBE has no dispersion, so it binds large fragments too weakly. A star marks what is adsorbed. Each fragment is alone in its cell on a clean face, where a film that grows is crowded and rough. Energies are electronic, with no zero-point energy unless they say so. The slab is Al48Ni36, with its lowest 48 atoms held, in a cell of 1.00 nm² by 25 Å, with a dipole correction. Its k-mesh is 2×2 shifted for structures and 3×3 shifted for energies, which are extrapolated from a Gaussian smearing of 0.2 eV. Each energy had a search for lower electronic states. rev-vdW-DF2's also tested for a magnet, and the other methods have spin only where it found one. Wavenumbers are with the slab held still, so by the reduced mass the stretch of a bond to one of its atoms is too low, by up to about half where that atom is much the lighter. Reactants and products are each at their lowest found, and apart, from runs that aren't among those timed here. Atoms count as bonded within 1.22 times the sum of their covalent radii plus 0.1 Å, and hollows of different stacking aren't told apart.", "search": "The learned potential PET-MAD began 18 scans and 40 guesses with the bonds half made, and refined the lowest, which it also tried at 24 other places. Another learned potential climbed from 32 copies of the lowest tops. DFT tried 2 of the lowest paths, and a lower one may exist. Moves between sites and conformers are taken to be faster than the step. One calculator jumped between all these structures, which is the likely cause of any warning on its trajectory's energy.", "known_errors": ["Against 15 barriers of small molecules on Ru, Rh, Ir and NiAl, derived from measurements (three are those of functionals that match molecular beams, one of them RPBE), the mean absolute error was 0.41 eV (46% of the mean size) in rev-vdW-DF2, 0.50 (55%) in r²SCAN+rVV10, 0.35 (39%) in optB88-vdW and 0.16 (18%) in RPBE. On average rev-vdW-DF2 put the 7 from the gas 0.56 eV (77%) too low, the 5 splittings on the surface 0.29 eV (31%) too low and the 3 recombinations 0.28 eV (22%) too high. In rev-vdW-DF2, 29 differences between them of over 0.2 eV (0.87 on average) were 58% off, and 86% had the right sign. So rev-vdW-DF2 missed our pass mark (0.2 eV and 25%, with differences under 50% off and 85% right in sign). RPBE met it. Trends between faces are barely tested. No measured case had a halogen, a precursor or a large ligand, or was on Mo or a silicide.", "A random 162 steps were searched again on PET-MAD alone, about three times as hard and from another seed. In rev-vdW-DF2 its top was over 0.1 eV lower (about 14% of a typical barrier) in 24, and that much higher in 11. Only 10 of the lower ones were converged saddles that lead to the products, and those were at most 0.5 eV lower.", "As a test of the program alone, VASP made r²SCAN+rVV10 single points on the same structures for 1099 steps of smaller fragments without spin. Its barriers differed from our DFT code's by a mean 0.004 eV (0.6% of their mean size), and by at most 0.03."], "outcome": "On the lowest proposed path DFT found no saddle, and its start relaxed straight to the products. The top is no stationary point: DFT relaxed it with its reacting coordinates held where PET-MAD's path was highest, and with springs on any other bond within the adsorbate that was about to part.", "top_above_the_reactants_eV": {"rev-vdW-DF2": 0.15, "r²SCAN+rVV10": 0.23, "optB88-vdW": 0.11, "RPBE": 0.32, "range": "0.21 eV, 104% of their mean size (0.12 eV without RPBE)"}, "reaction_energy_eV": {"rev-vdW-DF2": -1.87, "r²SCAN+rVV10": -1.99, "optB88-vdW": -1.97, "RPBE": -1.83, "range": "0.16 eV, 8% of their mean size (0.12 eV without RPBE)", "signs": "agree"}, "rates": {"about": "By transition-state theory, at kT/h over the highest in free energy of the top and the two sides, with no tunnelling, diffusion or count of equivalent paths. Where two fragments meet, a constant is per site, and is to be multiplied by both coverages. The adsorbate's atoms vibrate harmonically on a rigid slab, with imaginary modes and those under 50 cm⁻¹ raised to that, which understates the entropy of what is loosely bound.", "°C": [200, 300, 400], "forward": {"rev-vdW-DF2_zero_point_change_to_the_top_eV": -0.02, "rev-vdW-DF2_prefactor_over_the_top_at_300_°C_per_s": "2.0e+12", "log10_rate_constant_per_s": {"rev-vdW-DF2": [10.9, 11.1, 11.3], "r²SCAN+rVV10": [10.0, 10.5, 10.7], "optB88-vdW": [11.3, 11.5, 11.7], "RPBE": [9.1, 9.7, 10.1], "range": [2.2, 1.8, 1.6], "range_without_RPBE": [1.3, 1.0, 1.0]}}, "backward": {"rev-vdW-DF2_zero_point_change_to_the_top_eV": -0.01, "rev-vdW-DF2_prefactor_over_the_top_at_300_°C_per_s": "1.6e+12", "log10_rate_constant_per_s": {"rev-vdW-DF2": [-9.3, -5.5, -2.9], "r²SCAN+rVV10": [-11.4, -7.3, -4.4], "optB88-vdW": [-9.9, -6.0, -3.3], "RPBE": [-10.7, -6.7, -3.9], "range": [2.1, 1.8, 1.5], "range_without_RPBE": [2.1, 1.8, 1.5]}}}, "in_rev-vdW-DF2": {"apart": {"PF*": "P to 4 Al", "F*": "F to 1 Al", "P*": "P to 4 Al"}, "along_the_path": {"top": {"eV_against_the_top_on_the_structures_mesh": 0.0, "parting_F1–P2_Å": 1.92, "bonded": "F to 1 Al; P to 4 Al and 1 Ni"}, "after": {"eV_against_the_top_on_the_structures_mesh": -1.77, "parting_F1–P2_Å": 3.39, "bonded": "F to 2 Al; P to 4 Al"}}, "at_the_top": {"bonds_to_the_slab_Å": {"F1–Al(s)": [1.79], "P2–Al(s)": [2.42, 2.43, 2.44, 2.66], "P2–Ni(s)": [2.73]}, "own_bonds_Å": {"F1–P2": 1.92}, "bader_charge_e": -2.15, "bader_charges_e": {"F1": -0.88, "P2": -1.27}, "work_function_eV": {"clean": 4.22, "with_it": 4.52}, "d_band_centre_of_the_bonded_atoms_when_clean_eV": -1.98, "largest_move_of_a_slab_atom_Å": 0.16, "wavenumbers_cm-1": "38 165 194 220 239 449", "structure_Å": "F1 0.00 0.00 1.75; P2 1.84 0.37 1.37; Al(s) -0.39 -0.07 0.00; Ni(s) 1.67 0.33 -1.36; Al(s) 1.34 2.35 0.05; Al(s) 3.84 0.77 0.07; Al(s) 2.13 -1.66 0.04"}}, "notes": ["Another path has a saddle in rev-vdW-DF2, at +0.58 eV from this top."], "run_times": ["a search for a fragment's poses with the learned potential PET-MAD (86 atoms): 203 s on 16 vCPUs (Intel Xeon).", "a search for a step's saddles with the learned potential PET-MAD (86 atoms): 957 s on 16 vCPUs (AMD EPYC).", "rev-vdW-DF2 search for a saddle and its ends in our DFT code, with the learned potential PET-MAD choosing the steps, 2 runs (86 atoms): 154 to 1,114 s each on 16 vCPUs (AMD EPYC, Intel Xeon).", "rev-vdW-DF2 relaxation of a slab in our DFT code (84 atoms): 53 s on 16 vCPUs (Intel Xeon).", "rev-vdW-DF2 single point on a slab in our DFT code, with a search for lower electronic states, 3 runs (84 to 86 atoms): 25 to 516 s each on 16 vCPUs (AMD EPYC, Intel Xeon).", "r²SCAN+rVV10 single point on a slab in our DFT code, with a search for lower electronic states, 2 runs (84 to 86 atoms): 214 to 320 s each on 16 vCPUs (Intel Xeon).", "optB88-vdW single point on a slab in our DFT code, with a search for lower electronic states, 2 runs (84 to 86 atoms): 37 to 71 s each on 16 vCPUs (AMD EPYC, Intel Xeon).", "RPBE single point on a slab in our DFT code, with a search for lower electronic states, 2 runs (84 to 86 atoms): 29 to 58 s each on 16 vCPUs (AMD EPYC, Intel Xeon).", "searches for saddles and their ends with a learned potential, and not DFT (86 atoms): 11 s on one shared H100.", "rev-vdW-DF2 force constants of an adsorbate by finite differences in our DFT code (86 atoms): 180 s on 16 vCPUs (Intel Xeon)."]}